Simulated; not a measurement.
{"formula": "MnScO3", "space_group": "P6_3cm", "property": "infrared spectrum", "method": {"name": "r²SCAN+U (U = 1.7 eV on Mn), from the harmonic vibrations at Γ and the Born charges, with those charges from Berry phases, and with the electronic permittivity in HSE06", "program": "dft", "known_error": "In our tests of r²SCAN on 200 measured infrared and Raman lines of 41 crystals, half of the frequencies were within 1.6% and nine in ten within 7%, soft ones worst, but no intensity was compared with a measurement; none of those tests was on a magnet."}, "notes": ["In our tests HSE06's electronic permittivity was 5% below the measured one in MnO, and 7 to 25% below PBEsol+U's in four oxides.", "By symmetry, the optical modes are 15E2, seen in Raman spectra alone; 9A1 + 14E1, seen in both Raman and infrared spectra; and 5A2 + 5B1 + 10B2, seen in neither.", "Only a few kinds of bond are examined in naming a mode's motion, so it may also stretch others.", "The magnetic order has less symmetry than the atoms, and the modes are averaged over its domains, so any splitting that it causes is left out.", "The lines are at their harmonic, transverse frequencies. Stability away from Γ wasn't calculated. Intensities are areas, averaged over directions and for a mole of the formula as it's written. A relative one has the largest as 100, and is null where symmetry forbids the line. Brackets give the direction of the field that is absorbed. Only the main shares of the kinetic energy are given.", "The remaining notes are on the crystal's structure and ground state.", "In our tests on oxides, the gap in r²SCAN with a U missed measured ones by 0.5 eV on average, and was about as often too wide as too narrow.", "r²SCAN+U can choose the wrong magnetic order, or give one to a crystal that really has none."], "structure": {"cell": {"a": 5.838, "c": 11.18}, "sites": [["Mn", "6c", 0.3331, 0, 0], ["Sc", "2a", 0, 0, 0.2247], ["Sc", "4b", "1/3", "2/3", 0.2703], ["O", "2a", 0, 0, 0.0319], ["O", "4b", "1/3", "2/3", 0.4736], ["O", "6c", 0.3017, 0, 0.832], ["O", "6c", 0.366, 0, 0.1671]], "relaxed_in": "r²SCAN+U (U = 1.7 eV on Mn)", "starting_structure": "a calculated one from the Materials Project"}, "values": {"infrared_active_lines": 23, "strongest_line_cm-1": 354, "its_intensity_km_per_mol": 1582, "total_intensity_km_per_mol": 5194, "highest_polar_longitudinal_frequency_cm-1": 789, "lines": [{"frequency_cm-1": 122, "symmetry": "E2", "relative_intensity": null, "raman_active": true, "kinetic_energy": "Sc 52%, O 24%, Mn 23%"}, {"frequency_cm-1": 146, "symmetry": "E2", "relative_intensity": null, "raman_active": true, "kinetic_energy": "Mn 77%, O 22%"}, {"frequency_cm-1": 147, "symmetry": "E1 (⊥ c)", "relative_intensity": 0, "raman_active": true, "kinetic_energy": "Mn 79%, O 19%"}, {"frequency_cm-1": 155, "symmetry": "E2", "relative_intensity": null, "raman_active": true, "kinetic_energy": "Mn 58%, Sc 21%, O 20%"}, {"frequency_cm-1": 170, "symmetry": "A2", "relative_intensity": null, "raman_active": false, "kinetic_energy": "Sc 70%, Mn 24%"}, {"frequency_cm-1": 192, "symmetry": "E1 (⊥ c)", "relative_intensity": 5, "raman_active": true, "kinetic_energy": "Sc 51%, Mn 43%"}, {"frequency_cm-1": 192, "symmetry": "B2", "relative_intensity": null, "raman_active": false, "kinetic_energy": "Sc 64%, Mn 28%"}, {"frequency_cm-1": 196, "symmetry": "B1", "relative_intensity": null, "raman_active": false, "kinetic_energy": "Sc 91%"}, {"frequency_cm-1": 216, "symmetry": "B2", "relative_intensity": null, "raman_active": false, "kinetic_energy": "Mn 59%, O 39%"}, {"frequency_cm-1": 224, "symmetry": "B1", "relative_intensity": null, "raman_active": false, "kinetic_energy": "O 95%"}, {"frequency_cm-1": 226, "symmetry": "A1 (∥ c)", "relative_intensity": 0, "raman_active": true, "kinetic_energy": "Sc 70%, O 30%"}, {"frequency_cm-1": 229, "symmetry": "E2", "relative_intensity": null, "raman_active": true, "kinetic_energy": "Mn 50%, Sc 35%"}, {"frequency_cm-1": 237, "symmetry": "E1 (⊥ c)", "relative_intensity": 0, "raman_active": true, "kinetic_energy": "Mn 53%, Sc 35%"}, {"frequency_cm-1": 261, "symmetry": "A1 (∥ c)", "relative_intensity": 8, "raman_active": true, "kinetic_energy": "O 68%, Sc 30%"}, {"frequency_cm-1": 272, "symmetry": "A2", "relative_intensity": null, "raman_active": false, "kinetic_energy": "O 50%, Mn 34%, Sc 16%"}, {"frequency_cm-1": 275, "symmetry": "B2", "relative_intensity": null, "raman_active": false, "kinetic_energy": "O 61%, Mn 25%"}, {"frequency_cm-1": 284, "symmetry": "A1 (∥ c)", "relative_intensity": 2, "raman_active": true, "kinetic_energy": "Mn 81%"}, {"frequency_cm-1": 288, "symmetry": "B2", "relative_intensity": null, "raman_active": false, "kinetic_energy": "Sc 72%, O 21%"}, {"frequency_cm-1": 290, "symmetry": "E2", "relative_intensity": null, "raman_active": true, "kinetic_energy": "Sc 62%, O 32%"}, {"frequency_cm-1": 299, "symmetry": "B1", "relative_intensity": null, "raman_active": false, "kinetic_energy": "Mn 86%"}, {"frequency_cm-1": 301, "symmetry": "A2", "relative_intensity": null, "raman_active": false, "kinetic_energy": "O 84%"}, {"frequency_cm-1": 301, "symmetry": "E1 (⊥ c)", "relative_intensity": 1, "raman_active": true, "kinetic_energy": "Sc 91%"}, {"frequency_cm-1": 320, "symmetry": "E2", "relative_intensity": null, "raman_active": true, "kinetic_energy": "Sc 70%, O 25%"}, {"frequency_cm-1": 320, "symmetry": "E1 (⊥ c)", "relative_intensity": 0, "raman_active": true, "kinetic_energy": "Sc 62%, O 26%"}, {"frequency_cm-1": 327, "symmetry": "E2", "relative_intensity": null, "raman_active": true, "kinetic_energy": "O 57%, Sc 36%"}, {"frequency_cm-1": 344, "symmetry": "E1 (⊥ c)", "relative_intensity": 29, "raman_active": true, "kinetic_energy": "O 89%"}, {"frequency_cm-1": 353, "symmetry": "B2", "relative_intensity": null, "raman_active": false, "kinetic_energy": "O 67%, Sc 21%"}, {"frequency_cm-1": 354, "symmetry": "E1 (⊥ c)", "relative_intensity": 100, "raman_active": true, "kinetic_energy": "O 72%, Mn 19%", "motion": "stretches Mn–O"}, {"frequency_cm-1": 358, "symmetry": "A1 (∥ c)", "relative_intensity": 21, "raman_active": true, "kinetic_energy": "Sc 43%, O 42%, Mn 15%"}, {"frequency_cm-1": 368, "symmetry": "E2", "relative_intensity": null, "raman_active": true, "kinetic_energy": "O 73%, Mn 18%"}, {"frequency_cm-1": 389, "symmetry": "E2", "relative_intensity": null, "raman_active": true, "kinetic_energy": "O 84%", "motion": "stretches Mn–O"}, {"frequency_cm-1": 395, "symmetry": "E1 (⊥ c)", "relative_intensity": 1, "raman_active": true, "kinetic_energy": "O 90%"}, {"frequency_cm-1": 401, "symmetry": "A2", "relative_intensity": null, "raman_active": false, "kinetic_energy": "O 61%, Mn 37%"}, {"frequency_cm-1": 403, "symmetry": "B2", "relative_intensity": null, "raman_active": false, "kinetic_energy": "O 60%, Mn 34%"}, {"frequency_cm-1": 406, "symmetry": "E1 (⊥ c)", "relative_intensity": 54, "raman_active": true, "kinetic_energy": "O 83%"}, {"frequency_cm-1": 410, "symmetry": "E2", "relative_intensity": null, "raman_active": true, "kinetic_energy": "O 78%, Mn 17%"}, {"frequency_cm-1": 428, "symmetry": "B1", "relative_intensity": null, "raman_active": false, "kinetic_energy": "O 99%"}, {"frequency_cm-1": 431, "symmetry": "E1 (⊥ c)", "relative_intensity": 3, "raman_active": true, "kinetic_energy": "O 88%"}, {"frequency_cm-1": 443, "symmetry": "A1 (∥ c)", "relative_intensity": 12, "raman_active": true, "kinetic_energy": "O 79%"}, {"frequency_cm-1": 448, "symmetry": "E2", "relative_intensity": null, "raman_active": true, "kinetic_energy": "O 97%"}, {"frequency_cm-1": 470, "symmetry": "A1 (∥ c)", "relative_intensity": 10, "raman_active": true, "kinetic_energy": "O 89%"}, {"frequency_cm-1": 474, "symmetry": "B2", "relative_intensity": null, "raman_active": false, "kinetic_energy": "O 84%"}, {"frequency_cm-1": 480, "symmetry": "A1 (∥ c)", "relative_intensity": 41, "raman_active": true, "kinetic_energy": "O 55%, Mn 43%", "motion": "stretches Mn–O"}, {"frequency_cm-1": 517, "symmetry": "E2", "relative_intensity": null, "raman_active": true, "kinetic_energy": "O 98%", "motion": "stretches Mn–O"}, {"frequency_cm-1": 523, "symmetry": "E1 (⊥ c)", "relative_intensity": 0, "raman_active": true, "kinetic_energy": "O 99%", "motion": "stretches Mn–O"}, {"frequency_cm-1": 527, "symmetry": "B1", "relative_intensity": null, "raman_active": false, "kinetic_energy": "O 94%"}, {"frequency_cm-1": 535, "symmetry": "A2", "relative_intensity": null, "raman_active": false, "kinetic_energy": "O 99%"}, {"frequency_cm-1": 543, "symmetry": "E1 (⊥ c)", "relative_intensity": 0, "raman_active": true, "kinetic_energy": "O 95%", "motion": "stretches Mn–O"}, {"frequency_cm-1": 544, "symmetry": "E2", "relative_intensity": null, "raman_active": true, "kinetic_energy": "O 93%", "motion": "stretches Mn–O"}, {"frequency_cm-1": 547, "symmetry": "B2", "relative_intensity": null, "raman_active": false, "kinetic_energy": "O 96%"}, {"frequency_cm-1": 582, "symmetry": "A1 (∥ c)", "relative_intensity": 40, "raman_active": true, "kinetic_energy": "O 91%", "motion": "stretches Mn–O"}, {"frequency_cm-1": 604, "symmetry": "E2", "relative_intensity": null, "raman_active": true, "kinetic_energy": "O 82%, Mn 17%", "motion": "stretches Mn–O"}, {"frequency_cm-1": 604, "symmetry": "E1 (⊥ c)", "relative_intensity": 0, "raman_active": true, "kinetic_energy": "O 80%, Mn 19%", "motion": "stretches Mn–O"}, {"frequency_cm-1": 653, "symmetry": "E2", "relative_intensity": null, "raman_active": true, "kinetic_energy": "O 100%", "motion": "stretches Mn–O"}, {"frequency_cm-1": 653, "symmetry": "E1 (⊥ c)", "relative_intensity": 0, "raman_active": true, "kinetic_energy": "O 99%", "motion": "stretches Mn–O"}, {"frequency_cm-1": 689, "symmetry": "A1 (∥ c)", "relative_intensity": 0, "raman_active": true, "kinetic_energy": "O 100%", "motion": "stretches Mn–O"}, {"frequency_cm-1": 710, "symmetry": "B2", "relative_intensity": null, "raman_active": false, "kinetic_energy": "O 85%", "motion": "stretches Mn–O"}, {"frequency_cm-1": 756, "symmetry": "B2", "relative_intensity": null, "raman_active": false, "kinetic_energy": "O 78%, Mn 22%", "motion": "stretches Mn–O"}]}, "ground_state": {"method": "r²SCAN+U", "program": "dft", "energy_above_hull_meV_per_atom": 0, "magnetic_order": "ferrimagnetic"}, "notes_on_the_results": {"notes": ["The Born charges, as means over directions and each element's atoms, are 3.53 for Mn, 3.85 for Sc and −2.46 for O. A line's dipole needn't follow from the mean Born charges, since their principal values run from −3.41 to −1.49 for O."]}, "run_times": {"this_property": ["r²SCAN+U finite-difference Γ-point phonons with their ground state (30 atoms, 81 k-points, spin-polarised): 56 min on 16 vCPUs (AMD EPYC).", "r²SCAN+U single point with Berry-phase polarisation, 51 runs (30 atoms, 196 k-points, spin-polarised): 4.1 to 12 min each on 16 vCPUs (AMD EPYC), summing to 5.9 h.", "HSE06 single point (30 atoms, 32 k-points, spin-polarised): 7.1 min on 16 vCPUs (AMD EPYC).", "HSE06 DFPT permittivity and Born charges with their ground state (30 atoms, 32 k-points, spin-polarised): 66 min on 32 vCPUs (AMD EPYC).", "Together these used 146 vCPU-hours."]}}